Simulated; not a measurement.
{"series": "Mo(CO)2* → Mo(CO)* + CO* on Mo(110)", "what_changes": "the layer that covers the face", "about": "These values are gathered from the members' own records, and the series may have further members that aren't given here. A pair of members is compared in the methods that have both. The methods disagree on it if two put it in opposite orders, each by more than any stated margin, and it's otherwise too close to tell if one is within that margin. Signs are counted likewise. A percentage is null where the mean size is within the margin. Agreement between methods doesn't show that they're right.", "quantities": [{"quantity": "the top above the reactants, in eV", "methods_and_checks": ["Plane-wave PAW DFT. rev-vdW-DF2 made the structures and vibrations, from starts that learned potentials proposed, and r²SCAN+rVV10, optB88-vdW and RPBE are single points on those structures. optB88-vdW is close kin to rev-vdW-DF2, so their agreement shows little. RPBE has no dispersion, so it binds large fragments too weakly, to the slab and to each other. A star marks what is adsorbed. Energies are electronic, with no zero-point energy unless they say so. PET-MAD ran with D3 dispersion. A covered cell keeps its whole layer, and no barrier to getting through that is counted. Against 15 barriers of small molecules on Ru, Rh, Ir and NiAl, derived from measurements (three are those of functionals that match molecular beams, one of them RPBE), the mean absolute error was 0.41 eV (46% of the mean size) in rev-vdW-DF2, 0.50 (55%) in r²SCAN+rVV10, 0.35 (39%) in optB88-vdW and 0.16 (18%) in RPBE. On average rev-vdW-DF2 put the 7 from the gas 0.56 eV (77%) too low, the 5 splittings on the surface 0.29 eV (31%) too low and the 3 recombinations 0.28 eV (22%) too high. In rev-vdW-DF2, 29 differences between them of over 0.2 eV (0.87 on average) were 58% off, and 86% had the right sign. So rev-vdW-DF2 missed our pass mark (0.2 eV and 25%, with differences under 50% off and 85% right in sign). RPBE met it. Trends between faces are barely tested. No measured case had a halogen, a precursor or a large ligand, or was on Mo or a silicide. That check is of clean faces. Among spectators only two values were checked, water's binding among O on Ru and CO's barrier to burning among O on Rh (with 0.44 of a layer, against the measured 0.5), and the mean absolute error was 0.18 eV (20% of the mean size) in rev-vdW-DF2, 0.33 (37%) in r²SCAN+rVV10, 0.18 (21%) in optB88-vdW and 0.27 (30%) in RPBE. These are too few for a pass."], "members": [{"member": "none", "note": "The saddle's mode hardly changes the reacting Mo–C distance, so it's mainly another motion, such as a turn, a slide or an approach to the slab.", "rev-vdW-DF2": 0.41, "r²SCAN+rVV10": 0.42, "optB88-vdW": 0.37, "RPBE": 0.39}, {"member": "N*, 12 in the cell, or 10.7 a nm²", "note": "Its own record lists doubts. ", "r²SCAN+rVV10": 1.85, "optB88-vdW": 1.5, "RPBE": 1.7}, {"member": "C*, 13 in the cell, or 11.6 a nm²", "note": "Its own record lists doubts. ", "rev-vdW-DF2": 1.27, "r²SCAN+rVV10": 1.47, "optB88-vdW": 1.26, "RPBE": 1.3}]}]}